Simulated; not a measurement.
{"formula": "K2LaSmS4", "space_group": "P2/m", "property": "effective masses", "method": {"name": "r²SCAN+rVV10 without spin–orbit coupling or phonons, as the bare bands' conductivity masses, averaged over each edge's carriers at 300 K", "program": "Our DFT code and BoltzTraP2 26.3.1", "known_error": "We have no test with 4f electrons in the core, and in our tests against HSE06 with spin–orbit coupling, r²SCAN's mean masses were 8% off for the electrons of 12 semiconductors and 13% off for the holes of nine, which were mostly too light."}, "notes": ["A carrier's mass is the harmonic mean over directions.", "The distance to the next band is the least at one k-point, among the states within 0.1 eV of the edge.", "Real 4f levels, which are left out, can lie within the gap, and then take the place of a band edge.", "Coordinates of k are in the reciprocal axes of the conventional cell.", "The remaining notes are on the crystal's structure and ground state.", "Sm is calculated as trivalent, with its 4f electrons held in the core, so their moment and levels are left out. Its PAW file is pslibrary's, regenerated with an added f projector that was set by agreement with VASP.", "Sm's empty 4f level may really lie below the conduction band, and narrow the gap.", "The gap in r²SCAN+rVV10 is usually too narrow, unless a real 4f level lies inside it."], "values": {"electron_mass_mₑ": 0.66, "electron_masses_by_direction_mₑ": {"at 13° from a": 0.58, "along b": 0.64, "at 13° from the normal to the ab plane": 0.79}, "electron_density_of_states_mass_mₑ": 0.88, "effective_density_of_conduction_states_at_300_K_per_cm3": 2.1e+19, "conduction_bottom_at": "zone-boundary point k = (0.5, 0.5, −0.5)", "distance_to_the_next_conduction_band_eV": 0.06, "hole_mass_mₑ": 1.2, "hole_masses_by_direction_mₑ": {"at 2° from a": 0.85, "along b": 0.9, "at 2° from the normal to the ab plane": 3.5}, "hole_density_of_states_mass_mₑ": 1.8, "effective_density_of_valence_states_at_300_K_per_cm3": 6.1e+19, "valence_top_at": "Γ", "distance_to_the_next_valence_band_eV": 0.0}, "structure": {"cell": {"a": 7.262, "b": 4.19, "c": 7.661, "beta": 108.39}, "sites": [["K", "1a", 0, 0, 0], ["K", "1e", 0.5, 0.5, 0], ["La", "1f", 0, 0.5, 0.5], ["Sm", "1g", 0.5, 0, 0.5], ["S", "2m", 0.2441, 0, 0.7113], ["S", "2n", 0.2702, 0.5, 0.2911]], "relaxed_in": "r²SCAN+rVV10", "starting_structure": "a calculated one from the Alexandria database"}, "ground_state": {"method": "r²SCAN+rVV10", "program": "our DFT code", "energy_above_hull_meV_per_atom": 4, "magnetic_order_without_4f_moments": "none"}, "run_times": {"this_property": ["Our DFT code, r²SCAN+rVV10 single point with band energies, 5 runs (8 atoms, 48 k-points): from 11 s (bands at 261 k-points) to 35 s (bands at 320 k-points) on 16 vCPUs (Intel Xeon), summing to 85 s.", "BoltzTraP2, band interpolation and Boltzmann transport (8 atoms, 7 bands, 586 irreducible k-points): 10 s on 4 vCPUs (AMD EPYC).", "Together these used 23 vCPU-minutes."]}}